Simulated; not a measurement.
{"formula": "C38H30Cl2O2P2Ru", "space_group": "P-1", "property": "band gap", "method": {"name": "HSE06, without phonons or spin–orbit coupling, but for the values that name the coupling", "program": "dft", "known_error": ""}, "notes": ["If this gap lies between the filled and the empty d levels of Ru, excitations within that shell can absorb light far below it.", "Coordinates of k are in the reciprocal axes of the conventional cell."], "values": {"band_gap_eV": 3.92, "gap_type": "direct", "valence_top_at": "zone-boundary point k = (0, 0, 0.5)", "conduction_bottom_at": "zone-boundary point k = (0, 0, 0.5)", "least_direct_gap_eV": 3.92, "band_gap_with_spin_orbit_eV": 3.92}, "structure": {"cell": {"a": 8.769, "b": 10.354, "c": 10.63, "alpha": 107.51, "beta": 111.6, "gamma": 101.98}, "sites": [["Ru", "1a", 0, 0, 0], ["H", "2i", 0.0044, 0.6328, 0.1581], ["H", "2i", 0.004, 0.3805, 0.4605], ["H", "2i", 0.049, 0.0749, 0.722], ["H", "2i", 0.1221, 0.4635, 0.2479], ["H", "2i", 0.202, 0.1762, 0.6025], ["H", "2i", 0.2574, 0.5347, 0.7066], ["H", "2i", 0.3122, 0.442, 1.0052], ["H", "2i", 0.332, 0.782, 0.7426], ["H", "2i", 0.3383, 0.2031, 0.3121], ["H", "2i", 0.3969, 0.8637, 1.0014], ["H", "2i", 0.4222, 0.0826, 0.5533], ["H", "2i", 0.4096, 0.65, 0.4377], ["H", "2i", 0.4829, 0.8847, 0.6226], ["H", "2i", 0.5131, 0.6936, 0.0872], ["H", "2i", 0.4484, 0.4788, 0.2415], ["C", "2i", 0.0171, 0.5705, 0.8245], ["C", "2i", 0.0835, 0.4752, 0.8752], ["C", "2i", 0.1293, 0.7103, 0.867], ["C", "2i", 0.1445, 0.0326, 0.7013], ["C", "2i", 0.1327, 0.9325, 0.1389], ["C", "2i", 0.1329, 0.3751, 0.4817], ["C", "2i", 0.1545, 0.2796, 0.3698], ["C", "2i", 0.179, 0.9212, 0.7419], ["C", "2i", 0.2304, 0.09, 0.6331], ["C", "2i", 0.262, 0.5184, 0.9684], ["C", "2i", 0.2753, 0.4614, 0.6206], ["C", "2i", 0.3081, 0.7546, 0.9642], ["C", "2i", 0.3019, 0.868, 0.7127], ["C", "2i", 0.32, 0.2717, 0.4003], ["C", "2i", 0.3531, 0.0369, 0.6049], ["C", "2i", 0.3739, 0.6583, 0.0136], ["C", "2i", 0.3876, 0.9261, 0.6444], ["C", "2i", 0.4403, 0.4519, 0.6506], ["C", "2i", 0.4619, 0.3567, 0.5406], ["P", "2i", 0.0392, 0.8374, 0.8087], ["O", "2i", 0.2036, 0.8873, 0.2192], ["Cl", "2i", 0.2594, 0.192, 0.0557]], "relaxed_in": "r²SCAN+rVV10", "starting_structure": "a measured one from the Crystallography Open Database"}, "ground_state": {"method": "r²SCAN+rVV10", "program": "dft", "energy_above_hull_meV_per_atom": 185, "band_gap_eV": 2.81, "magnetic_order": "none"}, "notes_on_the_results": {"notes": ["The valence bands are as high at the zone-boundary point k = (−0.5, 0.5, 0.5), to within 0.01 eV.", "The conduction bands are as low at the zone-boundary point k = (0, 0.5, 0), to within 0.01 eV.", "Spin–orbit coupling doesn't change the gap in r²SCAN on this structure, and so is taken not to change HSE06's.", "The remaining notes are on the crystal's structure and ground state.", "Its volume ends 5% smaller than in the measured structure from which it began. The calculation leaves out thermal and zero-point expansion."]}, "run_times": {"this_property": ["HSE06 single point with band energies (75 atoms, 12 k-points, bands at 7 k-points): 75 s on 32 vCPUs (Intel Xeon).", "r²SCAN single point, 2 runs (75 atoms): 22 s (60 k-points) and 31 s (18 k-points) on 16 vCPUs.", "r²SCAN single point with band energies, 2 runs (75 atoms, 18 k-points): 25 s (bands at 37 k-points) and 36 s (bands at 68 k-points) on 16 vCPUs (AMD EPYC).", "r²SCAN+SOC single point with band energies (75 atoms, 18 k-points, with a search for the band edges over many further k-points): 95 s on 16 vCPUs (Intel Xeon).", "Together these used 96 vCPU-minutes.", "Of these, the runs added for a study of the band edges with spin–orbit coupling (methods run: r²SCAN, r²SCAN+SOC) used 56 vCPU-minutes.", "A calculation may also rest on runs that weren't added for it."]}}